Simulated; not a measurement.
{"property": "adsorption energy", "adsorbate": "IMe", "adsorbate_name": "1,3-dimethylimidazol-2-ylidene", "adsorbate_formula": "C5H8N2", "surface": "bare β-Mo₂N(001)", "definition": "The energy of the slab with one adsorbate, less those of the relaxed clean slab and the free adsorbate, so that a negative one means binding. It has no zero-point, thermal or spin–orbit term.", "method": "Plane-wave PAW DFT, with a dipole correction and Gaussian smearing of 0.2 eV, extrapolated to none. r²SCAN+rVV10 relaxed the slabs at a cutoff of 570 eV with a shifted 2×2 mesh, and their energies are single points with a Γ-centred 3×3 mesh. rev-vdW-DF2 and vdW-DF2 each relaxed the lowest structure and its references again, with no search of its own (so a looser form may be lower in it) and with the slab scaled to its own lattice, at 510 eV (570 for vdW-DF2). The free adsorbate is in a box, at Γ with 0.01 eV of smearing, relaxed from a conformer that the learned potential OrbMol chose. The DFT code's cutoffs are the middle of a smooth edge, and its single points have its search for lower electronic states. The slab's runs have no spin, though r²SCAN+rVV10 would lower the clean one's free energy at this smearing by 0.04 eV by making it magnetic, which is probably an artefact.", "slab": "The slab was cut from the bulk crystal, with 4 atomic layers. The lowest 2 are held at the bulk's places. The best arrangements from annealing with the learned potential PET-MAD-S were at most 0.01 eV lower in DFT. Its cell has 64 Mo and 32 N, and one adsorbate on one side, which is 0.69 per nm².", "search": "The learned potential PET-MAD with D3 and another learned potential proposed poses from 240 starts and 48 further moves. DFT took a few steps in 10 trials, and went on to relax 3. The search was for the whole molecule, and didn't look for its reactions, whose products may lie much lower. Starts were put in contact, so a barrier may lie between the gas and a structure here.", "known_errors": "Against 5 measured energies of small molecules on RuO₂, IrO₂ and TiN, r²SCAN+rVV10 failed our check. It missed them by 0.47 eV on average (41% of their mean), mostly binding too strongly. The other methods' errors in the energies were 31% in rev-vdW-DF2, 17% in vdW-DF2 and 36% in RPBE. Against the RPA on its own structures, on Cu, Ru, Mo and TiN, r²SCAN+rVV10 bound molecules more strongly by 0.42 eV on average (44%, in 38 cases), and atoms and radicals by 0.45 eV (12%, in 17). rev-vdW-DF2 did so by 21% and 13%. In 70 random cases, two searches that were at least as thorough as this one differed by over 0.05 eV in five (by up to 1.2 eV, or about 50%), and in a sixth only one of them found a minimum with the molecule whole. So a lower structure is missed in a few per cent or more. In 25 cases, 1.3 to 2 times the area moved the energy by 0.02 eV on average (1%), and 0.19 at most. On ten metallic faces two more held layers moved CO's and O's energies by 0.06 eV on average (2%), and by 0.13 at most.", "notes": ["The energies here count from a higher, metastable form."], "adsorption_energy_eV": {"r²SCAN+rVV10": -2.79, "rev-vdW-DF2": -2.6, "vdW-DF2": -1.69}, "agreement": "The 3 functionals agree on the sign. They span 1.10 eV, or 39% of r²SCAN+rVV10's value.", "log10_of_the_desorption_rate_per_s": {"about": "Only an estimate, which takes the binding energy for the barrier. Its prefactor of 1e16 per second is assumed, and could be off by two or three powers of ten. Each 0.1 eV of error in the energy is about another, and r²SCAN+rVV10 mostly binds too strongly, so the true rate is probably higher, and may lie outside the range. A reaction may come first.", "150 °C": {"r²SCAN+rVV10": -17, "range_over_the_functionals": [-17, -4]}, "300 °C": {"r²SCAN+rVV10": -9, "range_over_the_functionals": [-9, 1]}}, "in_r²SCAN+rVV10": {"geometry": {"about": "A bond here is a distance within 0.4 Å of the sum of two covalent radii, or 0.3 Å with H.", "binding": "3 of its C are each bonded to 1 Mo of the surface; 2 of its N are each bonded to 1 Mo of the surface.", "bonds_to_the_surface": {"adsorbate C (which had bonds to 2 N) to surface Mo (which had 3 N among its neighbours)": {"ang": [2.03], "bond_index_ICOBI": [0.99]}, "adsorbate N (which had bonds to 3 C) to surface Mo (which had 2 N among its neighbours)": {"ang": [2.27, 2.27], "bond_index_ICOBI": [0.33, 0.33]}, "adsorbate C (which had bonds to 1 C, 1 H and 1 N) to surface Mo (which had 3 N among its neighbours)": {"ang": [2.5, 2.5], "bond_index_ICOBI": [0.23, 0.23]}}, "height_of_its_lowest_C_over_the_outermost_Mo_and_N_ang": 1.53, "its_most_changed_bonds_free_and_adsorbed_ang": {"C–N": [[1.364, 1.484], [1.364, 1.484], [1.383, 1.435], [1.383, 1.435]]}, "largest_move_in_the_slab_but_for_H_ang": {"N": 0.15}, "shortest_distance_to_its_periodic_images_ang": 6.85}, "parts_of_the_energy_eV": {"straining_the_slab": 0.53, "straining_the_adsorbate": 2.39, "joining_the_two_in_those_shapes": -5.71}, "rVV10's_term_within_the_whole_eV": -0.75, "bader_charges_e": {"net_on_the_adsorbate's_atoms": -0.65, "at_its_closest_bonds_before_and_after": {"adsorbate C (which had bonds to 2 N)": [0.79, 0.12], "adsorbate N (which had bonds to 3 C)": [-1.31, -1.1], "surface Mo (which had 2 N among its neighbours)": [0.62, 0.81], "adsorbate C (which had bonds to 1 C, 1 H and 1 N)": [0.38, 0.22]}}, "dipole_of_the_free_adsorbate_debye": 2.51, "work_function_clean_and_covered_eV": [3.79, 3.1], "d_band_centre_of_the_clean_site_from_the_fermi_level_eV": {"Mo": -0.35}, "other_relaxed_structures": [{"binding": "1 of its C is bonded to 1 Mo of the surface; 2 of its N are each bonded to 1 Mo of the surface.", "closest_bonds": ["adsorbate C (which had bonds to 2 N) to surface Mo (which had 2 N among its neighbours), 2.06 Å", "adsorbate N (which had bonds to 3 C) to surface Mo (which had 3 N among its neighbours), 2.23 Å"], "energy_from_the_same_zero_eV": -2.77}, {"binding": "1 of its C is bonded to 1 Mo of the surface.", "closest_bonds": ["adsorbate C (which had bonds to 2 N) to surface Mo (which had 3 N among its neighbours), 2.19 Å"], "energy_from_the_same_zero_eV": -2.49}], "structure": {"about": "In Å, from the slab's nearest atom, with z along the outward normal.", "cell_ang": [[12.014, 0.0, 0.0], [0.0, 12.014, 0.0], [0.0, 0.0, 27.0]], "adsorbate": ["C -0.37 -2.47 3.06", "N 0.61 -2.29 1.97", "C 1.90 -2.86 2.25", "C 2.86 -1.90 2.25", "N 2.29 -0.61 1.97", "C 2.48 0.38 3.06", "C 0.89 -0.88 1.60", "H -0.57 -3.54 3.18", "H 0.00 -2.05 4.00", "H -1.29 -1.96 2.77", "H 1.98 -3.88 2.60", "H 3.88 -1.97 2.60", "H 2.06 0.00 4.00", "H 3.54 0.58 3.17", "H 1.96 1.29 2.77"], "nearest_atoms_of_the_slab": ["Mo 0.00 0.00 0.00", "Mo 2.89 -0.01 -0.13", "Mo 0.01 -2.89 -0.13", "Mo 2.95 -2.95 -0.02", "N 4.54 -1.44 0.11", "N 1.44 -4.54 0.11", "N 1.45 1.62 0.16", "N -1.62 -1.46 0.16", "Mo 2.97 3.13 -0.08", "Mo -3.13 -2.97 -0.08", "Mo 1.45 -1.45 -1.87", "Mo 2.94 -5.98 -0.18", "Mo 5.98 -2.95 -0.18"]}}, "as_the_other_functionals_relaxed_it": {"rev-vdW-DF2": {"lattice_longer_by_percent": 0.3, "bond_from_its_C_to_Mo_ang": 2.04}, "vdW-DF2": {"lattice_longer_by_percent": 2.9, "binding": "1 of its C is bonded to 1 Mo of the surface; 2 of its N are each bonded to 1 Mo of the surface.", "bond_from_its_C_to_Mo_ang": 2.07}}, "orbital_levels_from_the_vacuum_eV": {"about": "An empty level within 1.2 eV of the vacuum is left out.", "r²SCAN+rVV10": {"free_adsorbate": {"highest_filled": -5.04}}}, "runs_below": "They are those on the slab with its adsorbate, and any that ran out of memory. The references' had like inputs, and are left out with their warnings. The first steps were stopped after six on purpose, which the DFT code can call a failure.", "run_times": ["relaxations with a learned potential, and not DFT (111 atoms): 24 s on one shared H100.", "search for poses with the learned potential PET-MAD-S 1.6.0 and D3 (111 atoms): 1,185 s on 16 vCPUs (AMD EPYC).", "r²SCAN+rVV10 first steps from several poses in the DFT code, 3 runs (111 atoms): 989 to 2,764 s each on 8 vCPUs (AMD EPYC, Intel Xeon).", "r²SCAN+rVV10 relaxation, 3 runs (111 atoms): 286 to 1,185 s each on 8 vCPUs (AMD EPYC, Intel Xeon).", "r²SCAN+rVV10 single point, 3 runs (111 atoms): 265 to 462 s each on 16 vCPUs (AMD EPYC).", "rev-vdW-DF2 relaxation (111 atoms): 300 s on 8 vCPUs (AMD EPYC).", "rev-vdW-DF2 single point (111 atoms): 106 s on 16 vCPUs (AMD EPYC).", "vdW-DF2 relaxation (111 atoms): 560 s on 8 vCPUs (Intel Xeon).", "vdW-DF2 single point (111 atoms): 172 s on 16 vCPUs (AMD EPYC)."]}